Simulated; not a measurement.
{"formula": "ZnWO4", "space_group": "P2/c", "property": "the electronic and static permittivities, Born charges and optical vibrations at Γ", "method": {"name": "the dielectric response, starting from the crystal as relaxed in PBE+U (U = 6.2 eV on W)", "program": "our DFT code", "run_in": "PBE+U", "as_run": ["Our DFT code calculated the response to a field and the vibrations at Γ by perturbation theory in PBE+U, for the relaxed crystal."], "by_quantity": ["birefringence: PBE+U, of the electrons alone, at long wavelengths; in size", "refractive index: PBE+U, of the electrons alone, at long wavelengths"], "in_general": "Perturbation theory gives the electronic permittivity and, except in most magnets, the Born charges. Where it can't take the ground state's functional, another stands in. Harmonic vibrations give the ions' part. Against measurements, r²SCAN's electronic permittivity was typically 5% off (HSE06's 2%), at worst 31% high or 66% low, and the top frequency 3%. Across 120 crystals, r²SCAN's static permittivity was typically 4% off below 20, and 21% above. Our DFT code gives the electrons' response and force constants. A repeat uses VASP. Our own scripts take slopes where runs give only forces or Berry phases, impose symmetry and sum rules, find the modes, and apply Gonze and Lee's formulas."}, "notes": ["Our DFT code calculated the response to a field and the vibrations at Γ by perturbation theory in PBE+U, for the relaxed crystal."], "values": {"electronic_permittivity": 5.1, "static_permittivity": 20.6, "refractive_index": 2.258, "birefringence": 0.176, "lowest_optical_vibration_at_Γ_in_cm⁻¹": 83, "highest_vibration_at_Γ_without_the_longitudinal_shift_in_cm⁻¹": 861, "highest_vibration_at_Γ_with_the_longitudinal_shift_in_cm⁻¹": 861}, "structure": {"cell": {"a": 4.737, "b": 5.807, "c": 4.976, "beta": 91.03}, "sites": [["Zn", "2e", 0, 0.1802, 0.25], ["W", "2f", 0.5, 0.6805, 0.25], ["O", "4g", 0.2441, 0.1272, 0.5968], ["O", "4g", 0.2858, 0.3941, 0.0632]], "relaxed_in": "PBE+U (U = 6.2 eV on W)", "starting_structure": "a measured one from the Crystallography Open Database"}, "notes_on_the_results": {"notes": ["Electronic permittivity ε∞, with the ions held: 4.79 along b, and from 4.92 to 5.59 in the plane of a and c, with a mean of 5.10. Well below the gap and above the vibrations, the mean gives a refractive index of 2.258, and the birefringence is 0.176.", "Born charges in e, as means over directions: Zn +2.92 (principal values +2.67, +2.68 and +3.42), W +6.23 (principal values +5.19, +5.83 and +7.67), O1 −2.21 (principal values −4.18, −1.43 and −1.01), O2 −2.37 (principal values −3.84, −2.26 and −1.01).", "Static permittivity, with the ions free and the cell held: 17.3 along b, and from 20.2 to 24.4 in the plane of a and c, with a mean of 20.6. Of the 15.5 that the ions add to the mean, 4.31 comes from the vibration at 229 cm⁻¹ (kinetic energy 83% O and 12% W), 3.05 from that at 135 cm⁻¹ (53% Zn and 38% O) and 2.40 from that at 135 cm⁻¹ (79% Zn and 14% W). The polar vibrations' mean frequency, weighted by what each adds and taken over inverse squares, is 185 cm⁻¹.", "Optical vibrations at Γ, without the longitudinal shift, run from 83 to 861 cm⁻¹, and number 33. The lowest one's kinetic energy is 74% W and 19% Zn, and the highest one's 97% O. With the field that a long polar wave brings, the polar vibrations reach 859 cm⁻¹ at most, so the highest frequency is still the 861 of one that isn't polar."]}, "run_times": {"this_calculation": ["Our DFT code, PBE+U DFPT Γ-point phonons, permittivity and Born charges with their ground state (12 atoms, 72 k-points, 288-point k-mesh for the field's response in a reduced basis): 1.7 min on 16 vCPUs (Intel Xeon)."]}}